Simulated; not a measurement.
{"formula": "Rb2RuF8", "space_group": "C2/m", "property": "effective masses", "method": {"name": "r²SCAN without spin–orbit coupling or phonons, as the bare bands' conductivity masses, averaged over each edge's carriers at 300 K", "program": "The DFT code and BoltzTraP2 26.3.1"}, "notes": ["A carrier's mass is the harmonic mean over directions.", "The distance to the next band is the least at one k-point, among the states within 0.1 eV of the edge.", "The masses are averaged over magnetic domains.", "A density-of-states mass is that of one band with both spins which would hold as many carriers.", "The moments are held in their order, which a real crystal may have lost at 300 K. Another order, even of nearly the same energy, can halve or double a heavy mass.", "Values are capped at 50 mₑ. A heavier mass is only rough, and the interpolation's noise can make it far too light.", "The remaining notes are on the crystal's structure and ground state.", "r²SCAN can choose the wrong magnetic order, or give one to a crystal that really has none."], "caution": "Some of these results are doubtful; see the notes after them.", "structure": {"cell": {"a": 11.521, "b": 8.273, "c": 5.053, "beta": 113.43}, "sites": [["Rb", "4i", 0.3269, 0, 0.6994], ["Ru", "2a", 0, 0, 0], ["F", "4i", 0.0983, 0, 0.7841], ["F", "4i", 0.4339, 0, 0.3017], ["F", "8j", 0.1064, 0.159, 0.2382]], "relaxed_in": "r²SCAN", "starting_structure": "a calculated one from the Alexandria database"}, "values": {"electron_mass_mₑ": "over 50", "electron_masses_by_direction_mₑ": {"at 27° from [101]": "over 50", "along b": "over 50", "at 18° from [10−1]": "over 50"}, "electron_density_of_states_mass_mₑ": 26, "effective_density_of_conduction_states_at_300_K_per_cm3": 3.3e+21, "distance_to_the_next_conduction_band_of_its_spin_eV": 0.09, "distance_to_the_conduction_bottom_of_the_other_spin_eV": 0.0, "hole_mass_mₑ": "over 50", "hole_masses_by_direction_mₑ": {"along c": "over 50", "along b": "over 50", "normal to the bc plane": "over 50"}, "hole_density_of_states_mass_mₑ": 21, "effective_density_of_valence_states_at_300_K_per_cm3": 2.4e+21, "distance_to_the_next_valence_band_of_its_spin_eV": 0.0, "distance_to_the_valence_top_of_the_other_spin_eV": 0.17}, "ground_state": {"method": "r²SCAN", "program": "dft", "energy_above_hull_meV_per_atom": 43, "magnetic_order": "ferrimagnetic", "kind_of_order_is_decided_in_this_method": false}, "notes_on_the_results": {"notes": ["Electrons: 210 mₑ at 27° from [101], 490 along b and 7300 at 18° from [10−1], with a harmonic mean of 440. Their density-of-states mass, that of one band with both spins which would hold as many carriers as all their valleys do, is 25.8 mₑ. At the edge's own wavevector, the next band of its spin lies 0.10 eV higher. Among the states within 0.1 eV of the edge, that vertical distance falls to about 0.09 eV. The other spin's edge lies at about the same level.", "Holes: 170 mₑ along c, 950 along b and 2100 normal to the bc plane, with a harmonic mean of 410. Their density-of-states mass, that of one band with both spins which would hold as many carriers as all their valleys do, is 21.0 mₑ. At the edge's own wavevector, the next band of its spin lies 0.03 eV lower. Among the states within 0.1 eV of the edge, that vertical distance falls to zero. The other spin's edge lies about 0.17 eV lower.", "The gap of these bands, 2.03 eV, is well under HSE06's, 3.50, so their edges may be other states than the real ones, or have other shapes.", "The magnetic cell is twice as large as the crystal's primitive cell. That folds the bands, so the next band can be the same one, brought from another wavevector.", "The interpolation failed our checks on a uniform k-mesh of 120 points, so these masses are from one of 330, with any finer points near the band edges.", "A check of the slopes at some points suggests that the interpolation makes the holes about 12% too heavy.", "The remaining notes are on the crystal's structure and ground state.", "The magnetic order is undecided, since the lowest states are too close to rank with confidence.", "Without a U, the gap in r²SCAN of a compound with moments on an open d shell can be several times too narrow.", "The ground state leaves out spin–orbit coupling, which is strong on Ru, and can change or remove the moments, and with them the order and any gap."], "on_the_method": {"known_error": "We have no test on magnets or on bands as narrow as its electrons' and holes', whose masses depend strongly on the functional, and whose real carriers often hop as small polarons."}}, "run_times": {"this_property": ["r²SCAN single point with band energies, 6 runs (22 atoms, 96 k-points, spin-polarised): from 58 s (bands at 62 k-points) to 5.5 min (bands at 320 k-points) on 16 vCPUs (Intel Xeon), summing to 17 min.", "r²SCAN single point with band energies, 2 runs (22 atoms, 96 k-points, bands at 40 k-points, spin-polarised): 2.7 to 2.9 min each on 4 vCPUs (Intel Xeon).", "BoltzTraP2, band interpolation and Boltzmann transport, 2 runs (22 atoms, 19 bands): 8 s (62 irreducible k-points) and 11 s (166 irreducible k-points) on 4 vCPUs (AMD EPYC).", "Together these used 4.9 vCPU-hours."]}}